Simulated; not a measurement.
{"material": "amorphous Al₅₉Li₃₄Si₇ oxide", "family": "silicate glasses and oxynitrides", "design": {"base": "Al", "second": "Si", "second_percent": 7, "third": "Li", "third_percent": 34, "fourth": null, "fourth_percent": 0, "nitrogen": 0}, "nominal_atomic_percent": {"Al": 26.88, "Li": 15.49, "O": 54.44, "Si": 3.19}, "method": "One cell of this glass, which learned potentials quenched from the melt and DFT then relaxed. One cell's values scatter about the glass's. Springs kept the hot anions from pairing. So fast a quench leaves more disorder than a real glass has, and the composition may really crystallise or unmix. VASP then calculated the cells in r²SCAN+rVV10 at one k-point, without spin. A cell counts as relaxed if no force is over 0.15 eV/Å. A learned potential proposes how the ions follow a strain or a field, and directions in which it slides are pinned. That can leave one cell's modulus a fifth too high. The moduli are Voigt's averages, an upper bound. Neighbours are counted within 1.32 times the cation's usual distance to its three nearest anions, and their means are over the cations. The mean bond length averages each kind of bond's median. The formation energy is from the elements' crystals and molecules, whose runs had their own cutoff and k-meshes, with no correction. The electrons' responses are plain r²SCAN's. The spectrum is of independent electrons on a finer mesh, with the empty bands raised by HSE06's shift. Tauc's line is fitted where α is 30,000 to 200,000 per cm, and no gap is given where it ends well below the cells' lowest transitions. The index is at 633 nm, from ε∞ in a finite field, with that spectrum's dispersion.", "check_against_measurements": {"summary": "Against measurements on dense films and bulk glasses of oxides and oxynitrides, this method's mean error, and its root-mean-square error in a change, were: density 1% low and 5% (45 cases); Young's modulus 18% low and 21% (29 cases); index 1% high and 3% (34 cases); dielectric constant κ 3% low and 37% (76 cases); Tauc gap 13% low and 23% (31 cases, and 1 with no value). Over amorphous materials of all sorts, they were 1% high and 2% for 50 bond lengths, and 1% high and 13% for 53 coordination numbers. No formation energy or thermal conductivity was compared.", "properties": {"density": {"bar": "met", "least_change_taken_as_resolved": "12%"}, "Young's modulus": {"bar": "missed, with an error in a change of 21% (23% among films), against a bar of 11% and 64% for predicting no change", "least_change_taken_as_resolved": "26%"}, "refractive index": {"bar": "missed, with an error in a change of 4.1% among films, against a bar of 3.5% and 19% for predicting no change", "least_change_taken_as_resolved": "7%"}, "dielectric constant κ": {"bar": "missed, with an error in a change of 37% (45% among films), against a bar of 15% and 90% for predicting no change", "least_change_taken_as_resolved": "45%"}, "Tauc gap": {"bar": "missed, with an error in a change of 23%, against a bar of 9% and 39% for predicting no change", "least_change_taken_as_resolved": "26%"}, "mean bond length": {"bar": "missed, with an error in a change of 2.7% among films, against a bar of 2% and 22% for predicting no change", "least_change_taken_as_resolved": "4%"}, "mean coordination number": {"bar": "missed, with an error in a change of 13% (15% among films), against a bar of 10% and 69% for predicting no change", "least_change_taken_as_resolved": "17%"}}}, "atoms_in_the_cell": {"Al": 27, "Li": 15, "O": 54, "Si": 3}, "density_g_per_cm3": 2.647, "youngs_modulus_gpa": 118.106, "mean_coordination": 4.133, "mean_bond_length_angstrom": 1.832, "formation_energy_ev_per_atom": -3.012, "static_dielectric_constant": 7.331, "refractive_index": 1.603, "tauc_gap_ev": 5.838, "bulk_modulus_gpa": 80.152, "shear_modulus_gpa": 47.076, "electronic_dielectric_constant": 2.535, "hse06_gap_between_levels_at_gamma_ev": 5.873, "failures": [], "structure_from_the_learned_potential": {"cubic_cell_side_angstrom": 10.371, "positions_angstrom": {"Al": [[2.845, 6.011, 0.575], [2.891, 8.599, 4.02], [4.758, 6.819, 8.565], [0.979, 6.474, 2.923], [9.674, 2.085, 6.369], [3.015, 3.898, 9.516], [9.149, 4.521, 7.738], [5.605, 2.083, 0.007], [9.242, 7.864, 7.472], [1.697, 4.003, 6.711], [6.142, 5.094, 1.397], [6.889, 9.826, 6.546], [0.983, 10.089, 7.852], [2.39, 3.303, 3.681], [7.602, 1.22, 4.366], [3.645, 9.311, 6.968], [8.705, 5.545, 2.218], [3.897, 5.812, 3.338], [10.256, 6.26, 10.065], [8.638, 9.778, 1.808], [1.848, 7.036, 7.962], [8.602, 6.168, 5.267], [7.523, 7.596, 10.129], [6.402, 4.174, 4.263], [0.496, 3.532, 1.346], [3.47, 0.739, 1.848], [6.972, 2.212, 7.703]], "Li": [[5.273, 2.261, 2.594], [5.866, 9.652, 0.225], [0.275, 2.924, 9.016], [3.087, 1.223, 9.234], [10.017, 1.421, 3.125], [4.371, 3.177, 5.674], [9.966, 3.736, 4.238], [8.273, 10.288, 9.201], [0.656, 8.788, 5.429], [1.906, 8.879, 1.53], [7.81, 2.673, 2.017], [8.153, 4.217, 10.195], [2.177, 1.035, 5.88], [5.423, 7.369, 5.555], [2.303, 6.399, 5.181]], "O": [[10.195, 6.33, 1.485], [10.337, 3.786, 6.41], [1.321, 7.723, 4.103], [3.429, 7.8, 7.904], [7.331, 9.786, 4.754], [9.18, 6.135, 6.932], [5.101, 0.82, 1.145], [4.487, 5.627, 1.658], [5.865, 7.681, 9.571], [7.35, 4.752, 5.697], [6.372, 3.428, 0.861], [6.458, 2.479, 3.952], [3.828, 5.538, 9.459], [7.084, 5.035, 2.925], [0.665, 8.339, 7.472], [0.297, 2.148, 0.306], [1.529, 6.743, 9.665], [1.985, 4.373, 0.609], [9.13, 2.032, 4.736], [9.084, 7.346, 9.274], [1.987, 3.286, 8.268], [7.426, 4.737, 8.362], [3.983, 7.249, 4.324], [8.149, 0.864, 2.631], [0.377, 0.753, 6.597], [7.16, 7.144, 4.739], [9.272, 8.093, 5.456], [0.112, 0.005, 9.326], [2.48, 3.012, 5.448], [3.439, 2.212, 2.812], [4.714, 4.562, 4.317], [5.691, 3.353, 7.092], [7.087, 1.172, 6.319], [9.588, 5.665, 3.858], [5.465, 6.087, 7.123], [0.82, 2.941, 2.977], [1.933, 5.727, 6.827], [9.16, 3.953, 1.565], [8.606, 8.39, 2.865], [2.7, 0.073, 7.916], [8.069, 9.166, 7.632], [5.321, 9.176, 6.651], [0.013, 10.133, 1.57], [7.518, 6.107, 0.788], [3.139, 9.664, 2.709], [2.343, 7.058, 1.852], [7.737, 9.244, 0.409], [9.932, 4.693, 9.311], [2.205, 5.136, 3.564], [2.697, 9.513, 5.51], [8.728, 2.638, 7.787], [4.123, 2.639, 9.736], [2.295, 0.467, 0.494], [6.653, 1.356, 9.175]], "Si": [[6.414, 4.806, 7.116], [0.682, 0.592, 0.351], [8.091, 8.413, 4.365]]}}, "structure_relaxed_by_dft": {"cubic_cell_side_angstrom": 10.376, "positions_angstrom": {"Al": [[2.846, 6.014, 0.574], [2.888, 8.601, 4.019], [4.757, 6.82, 8.568], [0.981, 6.479, 2.915], [9.671, 2.087, 6.378], [3.013, 3.901, 9.517], [9.153, 4.53, 7.746], [5.606, 2.087, 0.011], [9.253, 7.867, 7.473], [1.69, 4.002, 6.717], [6.15, 5.103, 1.391], [6.892, 9.833, 6.546], [0.986, 10.092, 7.856], [2.382, 3.302, 3.679], [7.609, 1.216, 4.371], [3.645, 9.311, 6.967], [8.71, 5.549, 2.221], [3.904, 5.811, 3.34], [10.262, 6.267, 10.073], [8.642, 9.774, 1.809], [1.849, 7.038, 7.969], [8.617, 6.17, 5.273], [7.53, 7.601, 10.126], [6.413, 4.185, 4.264], [0.498, 3.535, 1.344], [3.468, 0.741, 1.847], [6.968, 2.205, 7.709]], "Li": [[5.277, 2.247, 2.61], [5.873, 9.658, 0.209], [0.261, 2.914, 9.017], [3.084, 1.236, 9.227], [10.025, 1.406, 3.128], [4.368, 3.197, 5.673], [9.965, 3.732, 4.24], [8.29, 10.292, 9.203], [0.666, 8.798, 5.432], [1.9, 8.886, 1.528], [7.81, 2.676, 2.035], [8.154, 4.208, 10.204], [2.188, 1.037, 5.906], [5.422, 7.37, 5.557], [2.296, 6.401, 5.188]], "O": [[10.202, 6.329, 1.486], [10.334, 3.789, 6.42], [1.316, 7.728, 4.096], [3.428, 7.804, 7.91], [7.34, 9.792, 4.758], [9.19, 6.14, 6.938], [5.101, 0.823, 1.147], [4.494, 5.633, 1.66], [5.87, 7.682, 9.57], [7.358, 4.759, 5.7], [6.381, 3.436, 0.854], [6.485, 2.492, 3.95], [3.825, 5.54, 9.459], [7.09, 5.041, 2.92], [0.669, 8.342, 7.481], [0.295, 2.146, 0.31], [1.53, 6.745, 9.671], [1.986, 4.372, 0.605], [9.141, 2.024, 4.741], [9.092, 7.351, 9.275], [1.985, 3.279, 8.271], [7.433, 4.76, 8.367], [3.976, 7.249, 4.324], [8.155, 0.855, 2.638], [0.373, 0.757, 6.612], [7.168, 7.147, 4.755], [9.282, 8.099, 5.465], [0.113, 10.374, 9.329], [2.471, 3.018, 5.449], [3.437, 2.217, 2.809], [4.724, 4.567, 4.321], [5.7, 3.355, 7.095], [7.096, 1.176, 6.317], [9.595, 5.664, 3.858], [5.462, 6.091, 7.124], [0.818, 2.938, 2.974], [1.933, 5.725, 6.839], [9.167, 3.957, 1.567], [8.608, 8.387, 2.866], [2.704, 0.078, 7.908], [8.071, 9.164, 7.629], [5.32, 9.19, 6.64], [0.012, 10.133, 1.572], [7.526, 6.119, 0.788], [3.136, 9.678, 2.717], [2.342, 7.066, 1.845], [7.744, 9.244, 0.407], [9.937, 4.698, 9.321], [2.209, 5.136, 3.556], [2.684, 9.505, 5.515], [8.717, 2.649, 7.791], [4.125, 2.647, 9.745], [2.298, 0.458, 0.492], [6.648, 1.349, 9.182]], "Si": [[6.42, 4.813, 7.118], [0.682, 0.588, 0.35], [8.1, 8.416, 4.369]]}}, "run_times": ["melt and quench on the learned potential PET-MAD-S 1.6 (with VASP's single points, to correct its pressure), 6 runs (98 to 101 atoms): 4,199 to 7,770 s each on 4 vCPUs (AMD EPYC).", "r²SCAN+rVV10 relaxation in VASP, 6 runs (98 to 101 atoms): 172 to 438 s each on 16 vCPUs (AMD EPYC, Intel Xeon).", "r²SCAN response to a field in VASP, 4 runs (98 to 99 atoms): 347 to 918 s each on 16 vCPUs (AMD EPYC, Intel Xeon).", "r²SCAN+rVV10 force constants in VASP, 4 runs (98 to 99 atoms): 455 to 827 s each on 16 vCPUs (AMD EPYC).", "r²SCAN+rVV10 elastic constants in VASP, 6 runs (98 to 101 atoms): 739 to 872 s each on 16 vCPUs (AMD EPYC, Intel Xeon).", "HSE06 levels in VASP, 4 runs (98 to 99 atoms): 92 to 183 s each on 16 vCPUs (AMD EPYC, Intel Xeon).", "r²SCAN optical spectrum in VASP, 4 runs (98 to 99 atoms): 308 to 468 s each on 16 vCPUs (AMD EPYC, Intel Xeon)."]}